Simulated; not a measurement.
{"property": "binding of a point defect to a dislocation", "host": "GaP", "host_structure": "zinc-blende", "dislocation": "perfect screw dislocation", "burgers_vector": "1/2⟨110⟩, 3.86 Å long", "line": "⟨110⟩", "form": "glide set, reconstructed with a double period, which in r²SCAN lies 0.04 eV/Å above the lowest form found", "defect": "O in place of P", "series": ["Substitutes for P, and its vacancy, at the perfect screw dislocation (glide set) in GaP, by defect", "O in place of P at the dislocations of GaP, by dislocation"], "definition": "The defect's energy in the perfect crystal less that at its best place found at the core, each over the same cell without it, so that a positive value means attraction. The defect is defined by the atoms added and removed, and may take any shape. The main value has the Fermi level at the middle of each method's own gap, and on each side the charge that HSE06 makes stable there, among those found. The cores' own bands keep their filling.", "cell": "A periodic cell of 576 atoms, 15.4 Å long along the line, has two straight dislocations of opposite sign. Each lies 19 Å from the nearest other, and the cell was strained to cancel its mean stress, except along the line. They were begun undissociated, and the cell is too small for widely split partials. One dislocation takes the defect.", "method": "Plane-wave PAW DFT in our DFT code, at 0 K, with no vibrations or spin–orbit coupling. Every run has a cutoff of 330 eV (the middle of its fade, and below the program's default for many elements) and Gaussian smearing of 0.01 eV. r²SCAN relaxed the structures, at its own lattice. The values in HSE06 and a dielectric-dependent r²SCAN hybrid (10.7% exact exchange, which is 1/ε∞ in r²SCAN) are single points on those. Each supercell's energy follows our DFT code's search for lower electronic states, magnetic ones included. The reference is a perfect supercell of 576 atoms with the same length along the line. Forces are under 0.02 eV/Å, at the k-point (¼, ¼, ¼). Charged cells have Kumagai and Oba's correction, with r²SCAN's static permittivity (a mean of 11.4), and the two cells are aligned by the potential at the atoms farthest from the cores. A charge counts only where our own test finds its carriers bound to the defect, and not spread through the cell or along a core. A carrier that only a hybrid's own relaxation would trap is missed.", "search": "At the core the learned potential PET-MAD made 63 relaxations, from unlike sites and from random leaps. At each charge of the main search another learned potential relaxed 43 starts. DFT relaxed 21 structures: the lowest of those and some sites picked for their strain or bonding, and at other charges its own lowest and some with a bond opened. The perfect crystal was searched likewise, with 14 in DFT.", "known_errors": "This kind of calculation missed its small check against measurements. In Si, r²SCAN binds neutral O 44% and neutral B 90% more strongly than measured, and neutral Au 53% more weakly, though measurements average over sites. A weaker check of sites, mostly against images of nitride alloys, passed with 9 of 10: in eight cases in GaN, AlN and diamond (four from one experiment) r²SCAN puts the solute on the observed side of the core, as its size alone would, and in GaN it picks the dislocation that gathers more Al, but not the one that gathers more Mg. Binding energies in other hosts, and the charge levels, are unchecked. In 15 repeats, a cell with 1.8 times the atoms changed r²SCAN's binding by 0.025 eV (3%) on average, and by up to 0.08 eV (20%) for a charged dopant in GaAs. In 5, a longer line changed it by 0.016 eV (1%) on average. In 29 random cases, two searches from different seeds, one twice as wide and neither with exchanges of atoms, gave main values within 0.05 eV in 25. For a vacancy and an interstitial in SiC they differed by 0.6 and 0.7 eV (19 and 66%). In 6 cases the energy at some charge differed by over 0.1 eV, so the other charges and the levels are less sure. On 67 bindings in 14 semiconductors, r²SCAN in VASP differed by 0.024 eV (2%) on average, and at most by 0.18 eV (43%), for Cu in InP. That leaves out five in which VASP ended in another spin state, and those in which it gave no value. In 58 tests of r²SCAN, PBEsol and RPBE on small cells, these settings gave forces within 0.5% of those at 600 eV with the default cores.", "charge": {"at_the_core": -1, "in_the_perfect_crystal": 1}, "binding_energy_eV": {"r²SCAN": 2.23, "HSE06": 2.02, "dielectric-dependent r²SCAN hybrid": 2.22}, "agreement": "All find attraction. They span 0.21 eV, or 10% of their mean size.", "by_charge": {"+1": {"r²SCAN at the core": "3 Ga at 1.95–1.97 Å, 0.0 μB", "r²SCAN in the perfect crystal": "3 Ga at 2.02 Å, 0.0 μB", "binding_eV": {"r²SCAN": 1.49, "HSE06": 1.53}}, "0": {"r²SCAN at the core": "3 Ga at 1.95–1.96 Å, 1.0 μB", "r²SCAN in the perfect crystal": "3 Ga at 1.99 Å, 1.0 μB", "binding_eV": {"r²SCAN": 1.78}}, "−1": {"r²SCAN at the core": "3 Ga at 1.94–1.96 Å, 0.0 μB", "r²SCAN in the perfect crystal": "3 Ga at 1.91–2.09 Å, 0.0 μB", "binding_eV": {"r²SCAN": 2.62, "HSE06": 2.65}}, "−3": {"r²SCAN at the core": "changes the other dislocation's bonds, probably by passing carriers to it", "r²SCAN in the perfect crystal": "leaves electrons in a band"}}, "charge_levels": {"about": "Transitions between the charges that count, in eV above the perfect crystal's valence edge, so with no shallow, hydrogen-like ones. HSE06 has only the charges that r²SCAN makes stable, or nearly so, in or near its gap, at the core or in the crystal. The core's are given only within the window in which the clean core stays neutral, as judged by the clean array's bands and by opening a bond to trap two carriers. Here it's narrowed by a deeper trap, which separate runs found by relaxing a guest's charged form without the guest.", "r²SCAN": {"crystal's_gap": 1.85, "in_the_perfect_crystal": {"+1/0": 1.05, "0/−1": 1.2}, "window": [0.16, 1.29], "at_the_core": {"+1/−1": 0.56}, "binding_eV_with_the_Fermi_level_at_the_window's_ends": [1.49, 2.62]}, "HSE06": {"crystal's_gap": 2.23, "in_the_perfect_crystal": {"+1/0": 1.39, "0/−1": 1.48}, "window": [0.4, 1.68], "at_the_core": {"+1/−1": 0.87}, "binding_eV_with_the_Fermi_level_at_the_window's_ends": [1.53, 2.65]}}, "by_place": {"about": "r²SCAN's binding at each unlike place that it relaxed, with the charge +1 there and in the perfect crystal.", "columns": ["x from the core's middle (Å)", "y", "the clean site's volume (% over the crystal's)", "nearest atoms", "binding (eV)"], "rows": [[0.6, -0.5, 1.3, "3 Ga at 1.95–1.97 Å", 1.49], [0.6, -0.4, 1.1, "3 Ga at 1.95–1.97 Å", 1.49], [0.7, -0.5, 1.3, "3 Ga at 1.91–1.99 Å", 1.42], [2.8, 2.7, 2.5, "3 Ga at 1.95–1.98 Å", 1.1], [3.8, 0.2, -4.0, "3 Ga at 1.96–2.00 Å", 0.66], [-1.0, 3.5, 4.9, "3 Ga at 1.95–2.10 Å", 0.39], [9.8, 9.1, 0.1, "3 Ga at 2.02 Å", 0.03, "between the dislocations"]]}, "structures_in_r²SCAN": {"about": "Of the main states. Atoms are given in Å from the guest, with z along the line, and at the core y normal to {111}. The crystal's nearest neighbours are 2.36 Å apart. A Löwdin charge depends on its basis, and suits only a comparison of the two places.", "clean_core": {"period_ang": 7.71, "in_7.71_ang_of_line": {"rings_of_3_4_5_or_7_atoms": {"5": 4, "7": 8}, "atoms_without_their_four_usual_neighbours": {"Ga bonded to 1 Ga and 3 P": 2, "P bonded to 3 Ga and 1 P": 2}}, "shortest_and_longest_bonds_ang": {"Ga–P": [2.3, 2.52], "P–P": [2.3, 2.3], "Ga–Ga": [2.62, 2.62]}, "least_and_greatest_bond_angle_deg": [91, 127]}, "at_the_core": {"ang_from_the_core's_middle": 0.8, "clean_site's_Voronoi_volume_percent_over_the_crystal's": 1.3, "clean_site's_neighbours": {"Ga": 3, "P": 1}, "electron's_potential_energy_at_the_clean_site_over_the_far_atoms'_eV": -0.54, "nearest_atoms": "3 Ga at 1.94–1.96 Å", "ang_off_its_site": 0.96, "host_atoms_that_moved_over_0.3_bonds": 0, "Lowdin_charge_e": -0.68, "moment_added_to_the_cell_muB": 0.0, "charge_correction_eV": 0.06, "atoms": ["O 0.00 0.00 0.00", "Ga -1.51 1.04 0.64", "Ga 1.73 0.85 0.24", "Ga -0.22 -1.87 -0.57", "P 0.83 -2.80 1.46", "P -0.32 0.04 -3.37", "P 2.99 0.17 -1.71", "P 2.96 0.19 2.14", "P -1.58 3.28 -0.47", "P -3.73 0.29 0.16", "P 1.71 3.24 0.82", "Ga -1.70 1.24 3.17", "P -2.44 -2.72 -1.15", "P 0.87 -2.92 -2.40", "Ga -0.24 -2.12 3.46", "Ga 1.78 0.93 -3.58", "Ga 3.08 -2.15 1.79", "Ga -3.66 -2.03 0.68"]}, "in_the_perfect_crystal": {"nearest_atoms": "3 Ga at 2.02 Å", "ang_off_its_site": 0.4, "host_atoms_that_moved_over_0.3_bonds": 0, "Lowdin_charge_e": -0.67, "moment_added_to_the_cell_muB": 0.0, "charge_correction_eV": 0.07, "atoms": ["O 0.00 0.00 0.00", "Ga -1.12 0.79 1.47", "Ga -0.14 -2.00 -0.23", "Ga 1.84 0.80 -0.23", "Ga -1.48 1.05 -2.58", "P -0.15 0.11 3.52", "P 0.94 -2.98 1.63", "P 3.13 0.11 1.63", "P -1.26 3.19 1.54", "P -3.42 0.12 1.54", "P 0.90 -2.92 -2.19", "P 3.05 0.12 -2.19", "P 1.97 3.19 -0.32", "P -2.35 -2.92 -0.32", "Ga -0.17 -2.24 3.57", "Ga 3.17 -2.24 1.64", "Ga 2.06 0.91 3.57", "P -1.30 3.32 -2.26", "P -3.56 0.12 -2.26", "P -0.17 0.12 -4.22"]}}, "run_times": ["r²SCAN relaxation of the host alone in the dipole's cell, with a search for lower electronic states, in our DFT code (576 atoms): 46 s on one H200.", "a search of a defect's sites and shapes, with the learned potential PET-MAD, 2 runs (576 atoms): 231 to 287 s each on 16 vCPUs (AMD EPYC).", "r²SCAN relaxation of the defect in the dipole's cell, with a search for lower electronic states, in our DFT code, 21 runs (576 atoms): 44 to 176 s each on one H100.", "relaxations with a learned potential, and not DFT, 8 runs (576 atoms): 4 to 9 s each on one shared H100.", "r²SCAN relaxation of the host after the guest has left, in the dipole's cell, with a search for lower electronic states, in our DFT code, 4 runs (576 atoms): 50 to 81 s each on one H100.", "HSE06 single point of the defect in the dipole's cell, with a search for lower electronic states, in our DFT code, 2 runs (576 atoms): 99 to 100 s each on one H100.", "HSE06 single point of the host alone in the dipole's cell, with a search for lower electronic states, in our DFT code (576 atoms): 79 s on one H200.", "r²SCAN relaxation of carriers that the clean core traps, in the dipole's cell, with a search for lower electronic states, in our DFT code, 4 runs (576 atoms): 43 to 82 s each on one H200.", "HSE06 single point of carriers that the clean core traps, in the dipole's cell, with a search for lower electronic states, in our DFT code (576 atoms): 101 s on one H100.", "HSE06 single point of carriers that the clean core traps, in the dipole's cell, with a search for lower electronic states, in our DFT code, 2 runs (576 atoms): 78 to 92 s each on one H200.", "dielectric-dependent r²SCAN hybrid single point of the defect in the dipole's cell, with a search for lower electronic states, in our DFT code (576 atoms): 124 s on one H100.", "dielectric-dependent r²SCAN hybrid single point of the host alone in the dipole's cell, with a search for lower electronic states, in our DFT code (576 atoms): 114 s on one H200.", "r²SCAN relaxation of the host alone in the perfect supercell, with a search for lower electronic states, in our DFT code (576 atoms): 35 s on one H200.", "r²SCAN relaxation of the defect in the perfect supercell, with a search for lower electronic states, in our DFT code, 14 runs (576 atoms): 41 to 104 s each on one H100.", "HSE06 single point of the defect in the perfect supercell, with a search for lower electronic states, in our DFT code, 3 runs (576 atoms): 100 to 103 s each on one H100.", "HSE06 single point of the host alone in the perfect supercell, with a search for lower electronic states, in our DFT code (576 atoms): 79 s on one H200.", "dielectric-dependent r²SCAN hybrid single point of the defect in the perfect supercell, with a search for lower electronic states, in our DFT code (576 atoms): 123 s on one H100.", "dielectric-dependent r²SCAN hybrid single point of the host alone in the perfect supercell, with a search for lower electronic states, in our DFT code (576 atoms): 112 s on one H200."]}